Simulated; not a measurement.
{"formula": "La2Pd3GaSi4", "space_group": "P-4m2", "property": "relaxed structure and formation energy", "method": {"name": "r²SCAN", "program": "dft", "known_error": "On alloys and other crystals with few anions or none in our tests, it missed measured formation enthalpies by 0.05 eV per atom and volumes by 1.5% on average. Its competing phases and elements may have used any of our builds. Put on one zero, their energies agreed within 0.13 meV per atom in nine of ten, but about one magnetic run in fifty ended in another state."}, "notes": ["A learned potential took the relaxation's first steps, and DFT finished it. No distortion of lower symmetry was looked for, except any that an order of spins or orbitals brings, so the crystal may be unstable against one.", "The hull is built from a list of measured and predicted phases of these elements, in the same method. Most of those were relaxed by a learned potential and then loosely by DFT, which in a few left the potential's cell as it was.", "In our tests the cohesive energies of 22 transition metals missed by 0.4 eV per atom on average, and a compound carries its elements' errors in proportion.", "The states at the Fermi level are averaged over about 0.1 eV.", "A label such as Pd1 counts that element's sites, in the structure's order.", "Our list of phases has no other structure of this formula, so none was compared."], "structure": {"cell": {"a": 4.262, "c": 10.162}, "sites": [["La", "2g", 0, 0.5, 0.2546], ["Pd", "1a", 0, 0, 0], ["Pd", "2g", 0, 0.5, 0.6185], ["Ga", "1b", 0.5, 0.5, 0], ["Si", "1c", 0.5, 0.5, 0.5], ["Si", "1d", 0, 0, 0.5], ["Si", "2g", 0, 0.5, 0.8613]], "relaxed_in": "r²SCAN", "before_relaxation": {"source": "a calculated one from the Alexandria database", "space_group": "P-4m2", "cell": {"a": 4.273, "c": 10.211}, "sites": [["La", "2g", 0, 0.5, 0.2552], ["Pd", "1a", 0, 0, 0], ["Pd", "2g", 0, 0.5, 0.62], ["Ga", "1b", 0.5, 0.5, 0], ["Si", "1c", 0.5, 0.5, 0.5], ["Si", "1d", 0, 0, 0.5], ["Si", "2g", 0, 0.5, 0.8601]]}}, "values": {"formation_energy_eV_per_atom": -0.862, "energy_above_hull_meV_per_atom": 15, "cohesive_energy_eV_per_atom": 5.03, "band_gap_eV": 0.0, "states_at_fermi_level_per_eV_per_atom": 0.33, "unenhanced_sommerfeld_coefficient_mJ_per_K2_per_mol_of_atoms": 0.78, "density_g_per_cm3": 7.01, "volume_Å3_per_atom": 18.46, "magnetic_order": "none", "dimensions_of_bonding": 3, "is_polar": false, "nearest_neighbours_Å": {"Pd–Si": 2.45, "Ga–Si": 2.55, "La–Si": 3.24}, "neighbours": {"La": "8 Si (4 at 3.24 and 4 at 3.28 Å), 6 Pd (4 at 3.28 and 2 at 3.35 Å) and 2 Ga at 3.35 Å", "Pd1": "4 Si at 2.55 Å, 4 Ga at 3.01 Å and 4 La at 3.35 Å", "Pd2": "5 Si (4 at 2.45 and 1 at 2.47 Å) and 4 La at 3.28 Å", "Ga": "4 Si at 2.55 Å, 4 Pd at 3.01 Å and 4 La at 3.35 Å", "Si1 and Si2": "4 Pd at 2.45 Å, 4 Si at 3.01 Å and 4 La at 3.28 Å", "Si3": "3 Pd (1 at 2.47 and 2 at 2.55 Å), 2 Ga at 2.55 Å and 4 La at 3.24 Å"}, "shortest_distances_of_other_pairs_Å": {"Pd–Pd": 3.86}, "lowest_mixture_of_other_formulas": [{"formula": "La2Pd3Si5", "space_group": "Ibam", "share_of_atoms": 0.667, "formation_energy_eV_per_atom": -0.872, "structure_is_by_analogy": true}, {"formula": "LaPdGa3", "space_group": "Cmcm", "share_of_atoms": 0.167, "formation_energy_eV_per_atom": -0.816, "structure_is_by_analogy": true}, {"formula": "LaPd2Si2", "space_group": "I4/mmm", "share_of_atoms": 0.167, "formation_energy_eV_per_atom": -0.958, "structure_is_from": "the Materials Project"}], "energy_above_that_mixture_meV_per_atom": 15}, "notes_on_the_results": {"notes": ["The formation energy is relative to double hcp La, fcc Pd (ferromagnetic in r²SCAN, unlike the real metal; the moments lower that metal by about 10 meV per Pd atom), α-Ga and diamond Si.", "No lower state came from starting with parallel or opposed spins."]}, "run_times": {"relaxation_and_ground_state": ["The learned potential PET-MAD, first guess at the structure, which DFT may not use (10 atoms): 13 s on 4 vCPUs (AMD EPYC).", "r²SCAN single point, 8 runs (10 atoms): from 11 s (196 k-points, light settings) to 29 s (192 k-points, spin-polarised, light settings) on 4 vCPUs (AMD EPYC), summing to 2.3 min.", "r²SCAN single point, 4 runs (20 atoms, spin-polarised, light settings): from 14 s (98 k-points) to 27 s (96 k-points) on 16 vCPUs (AMD EPYC), summing to 72 s.", "r²SCAN relaxation (10 atoms, 196 k-points, 5 steps): 22 s on 4 vCPUs (AMD EPYC).", "r²SCAN single point with band energies (10 atoms, 256 k-points, bands at 126 k-points): 13 s on 16 vCPUs (AMD EPYC).", "Together these used 34 vCPU-minutes."]}}